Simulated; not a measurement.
{"formula": "Ga8As7N", "space_group": "F-43m", "property": "a calculation that gave no result", "of": {"calculation": "a search for hops in a learned potential", "settings": {"ion": "N", "by": "interstitial"}}, "method": {"name": "a search for hops in a learned potential, for the crystal as relaxed in r²SCAN", "program": "UPET 0.3.1, and the DFT code"}, "caution": "The crystal's structure or ground state is in some doubt; see the notes after the results.", "structure": {"cell": {"a": 11.057}, "sites": [["Ga", "16e", 0.1259, 0.1259, 0.1259], ["Ga", "16e", 0.6107, 0.6107, 0.6107], ["As", "4a", 0, 0, 0], ["As", "24g", 0.501, 0.25, 0.25], ["N", "4b", 0.5, 0.5, 0.5]], "relaxed_in": "r²SCAN", "starting_structure": "an ordered model of a disordered alloy, made by putting other elements into a structure from the Materials Project or the Crystallography Open Database and relaxing it with the learned potential PET-OMat"}, "ground_state": {"method": "r²SCAN", "program": "dft", "energy_above_hull_meV_per_atom": 135, "magnetic_order": "none"}, "notes_on_the_results": {"notes": ["No barrier is given for interstitial N, since the search in the learned potential failed to reach the saddle of a hop that may decide the barrier, and a second search, in PET-OMat, gave no sound path either. So DFT had no sound path to calculate. The search ran in the learned potential PET-MAD, in a supercell of 64 atoms that repeats every 11.1 Å, with the crystal's lattice held. The interstitial and its saddles were then relaxed again in a cell of 256 atoms (19.1 Å), whose energies are given. The interstitial can rest in several forms. Form A is at (0.44, 0.00, 0.00), with 2 Ga at 1.95 Å and 1 N at 1.39 Å. Form B, which is 1.04 eV higher, is at (0.01, 0.65, 0.77), with 1 As at 1.80 Å and 2 Ga at 1.88 Å. Form C, which is 1.20 eV higher, is at (0.11, 0.11, 0.72), with 1 Ga at 1.85 Å and 2 As at 1.90 Å. Form D, which is 1.59 eV higher, is at (0.02, 0.66, 0.84), with 1 As at 1.77 Å and 1 Ga at 1.80 Å. Energies are counted from the interstitial's lowest form. The interstitial's lowest hops are one from form A to form A, of 0.70 Å along ⟨100⟩, with its saddle at 0.86 eV; one from form B to form D, of 0.81 Å, at 1.60 eV; one from form C to form D, of 1.62 Å, at 1.71 eV; one from form B to form C, of 1.37 Å, at 1.71 eV; one from form B to form B, of 1.19 Å along ⟨110⟩, at 1.75 eV. Of 29 candidate hops, 10 were followed to a saddle. As the potential relaxes them, without DFT, the hops that it followed to a saddle cross the crystal in all three directions at 2.34 eV, which is at best an upper limit. That figure doesn't count as a value. Halfway along, and roughly relaxed by the potential in the smaller cell, 3 hops whose saddles weren't reached lie at 0.01 eV, 1.15 eV and 1.80 eV. The search broke down there, so that is no result. 2 of their bands had their highest images at 3.74 eV and 7.40 eV when given up, which is no result either. The search was then repeated with PET-OMat as the potential. Halfway along, and roughly relaxed by the potential in the smaller cell, 2 hops whose saddles weren't reached lie at 0.80 eV and 1.15 eV. The search broke down there, so that is no result. Their bands had their highest images at 4.68 eV and 11.65 eV when given up, which is no result either. Every barrier, place, length and energy here, but the perfect crystal's, comes from structures that the learned potential relaxed and DFT didn't. Fixed settings of the search for hops, unless a run says otherwise: BFGS relaxes the defect's forms to 0.015 eV/Å or for 150 steps, whichever comes first. A band starts with 5 to 9 images between its ends, and has springs of 1 eV/Å² and the improved tangent. FIRE moves it to 0.3 eV/Å or for 25 steps, and then, with its top image climbing and looser limits for the others, to 0.04 eV/Å or for 80 steps. A band that passes a resting place is split there. A top image that hasn't settled is then moved on its own, by BFGS. A hop is given up if its ends relax to other places, if over 0.12 eV/Å is left on its top image, or if an atom jumps over 2.2 Å between images. In a larger cell BFGS relaxes each form and saddle to 0.01 eV/Å or for 110 steps, with a saddle kept from moving along its band. Any band still running 120 minutes into the search is stopped, and so is any relaxation at 180 minutes. Within one search, any second potential only recalculates the energies, with no atom moved, and its figures aren't given here.", "The remaining notes are on the crystal's structure and ground state.", "The ground state's bands, in r²SCAN, touch or overlap only slightly, and that functional can close a real gap."]}, "run_times": {"this_calculation": ["The learned potential PET-MAD, relaxations and nudged elastic bands for an interstitial's hops (65 atoms, at least 10 paths, minima and saddles relaxed again with 257 atoms): 66 min on 16 vCPUs (AMD EPYC).", "The learned potential PET-OMat, relaxations and nudged elastic bands for an interstitial's hops (65 atoms, at least 5 paths, minima and saddles relaxed again with 257 atoms): 72 min on 16 vCPUs (AMD EPYC).", "Together these used 37 vCPU-hours."]}}